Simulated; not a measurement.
{"material": "amorphous SiO₂/largely crystalline HfO₂ with an oxide layer of 75% Ga and 25% Nd", "family": "dipole layers between amorphous silica and largely crystalline hafnia", "design": {"dopant": "Ga", "codopant": "Nd", "share": 25}, "added_cations_1e14_per_cm2": {"Ga": 5.44, "Nd": 1.81}, "method": "Learned potentials made this structure. NEP89 quenched the two films, and PET-MAD relaxed them, and then, with every mass set to 25 u, melted the middle of the stack at 5000 K, held it at 3200 K for 4.5 ps, cooled it to 1400 K in 9 ps and then to 100 K, and relaxed it. r²SCAN in our DFT code at 500 eV (PAW, Γ point, dipole correction) then relaxed it for up to 12 steps, towards 0.12 eV/Å. Atoms tagged 0 stayed where the potentials put them, and those tagged 2 moved as one body. The undoped stacks' and crystalline oxides' values were calculated beforehand in our DFT code, with the same PAW files. A threshold shift is the vacuum step of a blank, which is the same stack with a layer of HfO₂, less this stack's. The learned potential is poor for open 4f shells, so it melted La in place of Nd, and only the DFT relaxation tells the two apart. There Nd is trivalent, with its 4f electrons held in the core, so their levels are left out of the gap.", "check_against_measurements": "This method missed its check: for six elements, differences between mean shifts were 0.32 V off, where 0.25 was allowed and predicting no change gives 0.44. That supports a large change's direction, and not its size. The other quantities are unchecked. No measured shift was compared for Ga. No measured shift was compared for Nd.", "limits": "There is no silicon channel, gate metal or fixed charge, and the layer was put at the interface by hand. The potentials have no explicit long-range electrostatics. PET-MAD's energies favour large dipoles more than r²SCAN's do, so it probably exaggerates differences between layers. The slab's free faces can set its gap. The melt's height is fixed by an assumed volume for each oxide, which the added thickness mostly repeats.", "note": "This is one small glass. Its step scatters from glass to glass by 0.6 to 1.2 V, depending on the layer, so only the mean of many is a prediction. A state's shares are as our DFT code divides it among the atoms, and another division would give other shares.", "caution": "Some of these results are doubtful; see the notes after them.", "zero_of_the_shifts": "The blank only adds HfO₂ to HfO₂, which should shift nothing, yet its vacuum step lies 0.26 ± 0.05 V from that of the stack with no layer, for an unknown cause. So the zero of these shifts is unsure by about that much, and those from the blank were mostly more negative than the measured ones. This layer's mean shift is negative from the blank and positive from the stack with no layer, so the calculation doesn't show which way it moves a threshold.", "threshold_shift_of_all_cells_V": {"mean": -0.177, "standard_error": 0.075, "cells": 128, "mean_from_the_stack_with_no_layer": 0.088}, "r2SCAN": {"vacuum_step_hafnia_less_silica_eV": -2.626, "slab_gap_eV": 3.54, "highest_filled_state_shares": {"O": 0.95, "Si": 0.02, "Hf": 0.0, "Ga": 0.02, "Nd": 0.0}, "lowest_empty_state_shares": {"O": 0.4, "Si": 0.0, "Hf": 0.58, "Ga": 0.01, "Nd": 0.0}, "threshold_shift_V": 0.924, "largest_force_left_eV_per_angstrom": 0.072, "dopants": {"Ga": {"effective_coordination_number": 3.98, "oxygen_bond_angstrom": 1.873, "share_of_its_oxygens_on_Si": 0.39, "share_of_its_oxygens_on_Hf": 0.65}, "Nd": {"effective_coordination_number": 6.24, "oxygen_bond_angstrom": 2.412, "share_of_its_oxygens_on_Si": 0.29, "share_of_its_oxygens_on_Hf": 0.71}}, "Si_O_Si_bridges": 41, "oxygens_on_one_Si": 14, "O_O_bonds": 0}, "structure_from_the_learned_potentials": {"cell_angstrom": [10.5, 10.5, 29.0], "elements": "O O O O O Si Si Si Si O Si Si O O O O O O O O Si Si O O Si Si O O O O Si O O Si Si O O Si O O Si Si Si Si O Si O O O O O O Si Si O O O Si O O O O O Si O O O O O Si O O Hf O Hf Hf Hf Hf O O O O O O O O O O O Hf O O O O O O O O O O O O O O Hf Hf Hf O O O O O Hf Hf Hf O O O O O Hf Hf Hf Hf Hf Hf O Hf O Hf Hf O O O O O Hf Hf O O Hf O O O Ga O O O O Ga O Nd O O O Nd O Ga O O Ga Ga O Ga", "tags": "01101001111001001110010101100011110000111111101110000111000000000011100122111121112121122122212112121221121221212121121212212222112211112122211211111111111111111111", "positions_angstrom": [[1.5, 6.109, 8.682], [3.315, 1.548, 12.502], [7.605, 8.471, 11.118], [9.453, 1.032, 5.355], [3.092, 5.631, 13.24], [4.208, 8.184, 6.36], [9.647, 2.476, 6.15], [1.356, 3.35, 15.146], [0.753, 7.536, 11.715], [2.283, 8.129, 11.925], [7.819, 5.033, 9.526], [3.072, 6.487, 8.548], [7.533, 4.379, 8.051], [0.986, 4.029, 13.754], [8.498, 3.562, 5.736], [2.8, 2.696, 7.674], [2.503, 1.749, 10.026], [2.171, 3.812, 11.483], [7.697, 3.414, 15.189], [9.347, 2.106, 7.713], [7.524, 4.675, 6.465], [1.821, 4.884, 12.628], [7.769, 8.031, 7.793], [3.86, 9.656, 10.671], [6.704, 9.218, 7.823], [0.014, 6.646, 9.004], [6.679, 5.981, 12.335], [3.265, 4.152, 5.59], [8.193, 6.123, 6.08], [9.105, 8.671, 5.553], [3.219, 2.591, 11.269], [5.695, 3.959, 13.647], [8.906, 0.225, 9.865], [7.899, 10.107, 11.04], [9.963, 10.041, 5.866], [0.976, 9.902, 5.347], [5.645, 8.907, 6.638], [2.952, 1.328, 8.538], [6.396, 0.318, 10.868], [2.074, 1.808, 15.056], [6.61, 7.173, 11.209], [3.658, 8.099, 11.065], [9.845, 9.725, 13.346], [6.217, 2.886, 14.766], [9.374, 5.581, 9.46], [2.338, 2.895, 6.117], [8.687, 10.433, 12.411], [3.557, 6.868, 10.029], [6.812, 6.324, 9.821], [3.351, 7.867, 7.713], [0.69, 3.065, 5.985], [9.98, 10.101, 7.488], [4.397, 5.188, 6.228], [5.142, 10.315, 9.921], [5.822, 9.056, 9.158], [4.687, 3.243, 11.002], [5.934, 4.643, 6.025], [2.359, 10.478, 5.962], [3.961, 5.355, 7.796], [3.424, 9.337, 5.54], [2.252, 0.192, 7.594], [2.692, 1.472, 5.367], [4.458, 0.77, 8.802], [8.807, 7.499, 6.686], [10.143, 7.243, 7.55], [4.354, 6.725, 5.613], [0.226, 7.747, 10.186], [0.764, 5.955, 12.018], [7.527, 3.935, 10.668], [9.003, 0.622, 8.27], [7.481, 0.161, 7.84], [5.102, 7.735, 11.751], [3.982, 5.044, 23.224], [5.132, 3.293, 23.649], [8.346, 8.455, 19.548], [3.461, 2.288, 16.558], [8.207, 5.05, 16.16], [7.765, 8.402, 15.661], [10.382, 3.302, 23.653], [0.699, 0.069, 13.401], [2.654, 4.001, 15.898], [1.679, 3.258, 20.026], [2.69, 3.3, 23.6], [4.398, 7.563, 16.246], [5.453, 5.044, 21.835], [9.781, 8.874, 17.986], [2.01, 6.911, 19.867], [5.452, 8.546, 21.833], [10.379, 10.301, 23.648], [5.794, 10.171, 18.168], [7.937, 10.3, 23.599], [7.979, 8.55, 21.641], [5.453, 1.547, 21.83], [4.104, 2.888, 18.586], [2.688, 10.297, 23.596], [9.306, 10.278, 20.065], [4.121, 0.321, 16.979], [2.732, 1.552, 21.641], [6.739, 1.554, 18.162], [2.73, 8.551, 21.636], [9.754, 1.396, 18.124], [5.13, 10.296, 23.646], [5.127, 6.794, 23.648], [9.333, 3.304, 19.724], [5.667, 6.779, 17.758], [1.318, 10.302, 22.123], [2.879, 1.552, 19.563], [7.981, 5.048, 21.644], [10.378, 6.798, 23.649], [4.146, 0.036, 19.617], [7.936, 6.803, 23.599], [9.432, 6.743, 19.577], [6.571, 3.296, 22.124], [8.238, 1.522, 19.576], [1.321, 3.303, 22.125], [1.565, 10.339, 19.854], [6.77, 3.365, 20.0], [7.982, 1.552, 21.642], [4.395, 5.551, 18.613], [7.94, 3.3, 23.6], [2.772, 5.048, 19.503], [3.98, 8.545, 23.222], [9.23, 8.549, 23.227], [8.193, 5.084, 19.551], [6.567, 6.796, 22.124], [9.234, 5.048, 23.228], [2.686, 6.801, 23.592], [3.986, 1.546, 23.224], [3.656, 9.852, 14.531], [0.23, 3.244, 18.152], [6.569, 10.297, 22.123], [0.202, 8.551, 21.837], [6.428, 8.582, 14.143], [6.857, 10.167, 19.925], [2.155, 8.778, 17.601], [1.461, 4.918, 18.091], [9.234, 1.551, 23.228], [2.994, 8.747, 19.484], [0.204, 1.555, 21.837], [2.731, 5.046, 21.639], [1.316, 6.8, 22.12], [9.365, 4.865, 17.784], [6.842, 6.735, 19.909], [0.202, 5.05, 21.835], [2.391, 0.556, 13.656], [6.878, 4.846, 17.846], [6.692, 6.415, 15.898], [5.991, 1.41, 14.174], [5.339, 3.033, 16.199], [0.069, 10.351, 18.684], [9.208, 6.776, 15.826], [4.97, 6.464, 14.059], [7.198, 8.311, 17.824], [9.178, 9.452, 14.798], [6.493, 9.991, 16.247], [0.377, 6.916, 17.516], [1.859, 1.838, 17.847], [3.457, 9.152, 16.305], [0.064, 3.372, 16.105], [10.234, 8.272, 12.703], [5.623, 10.202, 14.582], [5.918, 3.245, 18.259], [4.756, 8.36, 18.694], [6.104, 4.098, 11.806]]}, "structure_after_r2SCAN": {"cell_angstrom": [10.5, 10.5, 29.0], "elements": "O O O O O Si Si Si Si O Si Si O O O O O O O O Si Si O O Si Si O O O O Si O O Si Si O O Si O O Si Si Si Si O Si O O O O O O Si Si O O O Si O O O O O Si O O O O O Si O O Hf O Hf Hf Hf Hf O O O O O O O O O O O Hf O O O O O O O O O O O O O O Hf Hf Hf O O O O O Hf Hf Hf O O O O O Hf Hf Hf Hf Hf Hf O Hf O Hf Hf O O O O O Hf Hf O O Hf O O O Ga O O O O Ga O Nd O O O Nd O Ga O O Ga Ga O Ga", "tags": "01101001111001001110010101100011110000111111101110000111000000000011100122111121112121122122212112121221121221212121121212212222112211112122211211111111111111111111", "positions_angstrom": [[1.5, 6.109, 8.682], [3.334, 1.639, 12.516], [7.629, 8.496, 11.116], [9.453, 1.032, 5.355], [3.164, 5.732, 13.244], [4.208, 8.184, 6.36], [9.647, 2.476, 6.15], [1.422, 3.408, 15.129], [0.772, 7.581, 11.706], [2.296, 8.177, 11.907], [7.836, 5.041, 9.517], [3.072, 6.487, 8.548], [7.533, 4.379, 8.051], [1.088, 4.086, 13.736], [8.498, 3.562, 5.736], [2.8, 2.696, 7.674], [2.534, 1.784, 10.034], [2.262, 3.912, 11.455], [7.752, 3.494, 15.174], [9.347, 2.106, 7.713], [7.524, 4.675, 6.465], [1.91, 4.966, 12.618], [7.769, 8.031, 7.793], [3.9, 9.668, 10.695], [6.704, 9.218, 7.823], [0.019, 6.656, 9.002], [6.759, 6.028, 12.339], [3.265, 4.152, 5.59], [8.193, 6.123, 6.08], [9.105, 8.671, 5.553], [3.26, 2.648, 11.253], [5.733, 4.058, 13.653], [8.922, 0.238, 9.864], [7.914, 10.132, 11.03], [9.963, 10.041, 5.866], [0.976, 9.902, 5.347], [5.645, 8.907, 6.638], [2.952, 1.328, 8.538], [6.412, 0.336, 10.862], [2.099, 1.852, 15.064], [6.645, 7.196, 11.193], [3.677, 8.108, 11.06], [9.869, 9.79, 13.321], [6.271, 2.975, 14.755], [9.385, 5.59, 9.464], [2.338, 2.895, 6.117], [8.693, 10.479, 12.404], [3.566, 6.876, 10.029], [6.822, 6.333, 9.816], [3.351, 7.867, 7.713], [0.69, 3.065, 5.985], [9.98, 10.101, 7.488], [4.397, 5.188, 6.228], [5.161, 10.329, 9.916], [5.834, 9.059, 9.165], [4.746, 3.259, 10.996], [5.934, 4.643, 6.025], [2.359, 10.478, 5.962], [3.961, 5.355, 7.796], [3.424, 9.337, 5.54], [2.252, 0.192, 7.594], [2.692, 1.472, 5.367], [4.458, 0.77, 8.802], [8.807, 7.499, 6.686], [10.143, 7.243, 7.55], [4.354, 6.725, 5.613], [0.228, 7.765, 10.181], [0.808, 6.01, 12.041], [7.56, 3.955, 10.673], [9.003, 0.622, 8.27], [7.481, 0.161, 7.84], [5.122, 7.72, 11.753], [4.079, 5.164, 23.195], [5.229, 3.413, 23.62], [8.413, 8.584, 19.515], [3.524, 2.341, 16.53], [8.303, 5.136, 16.116], [7.799, 8.482, 15.622], [10.479, 3.423, 23.624], [0.712, 0.151, 13.378], [2.721, 4.039, 15.893], [1.761, 3.381, 19.996], [2.787, 3.421, 23.571], [4.471, 7.616, 16.171], [5.549, 5.165, 21.806], [9.841, 9.011, 17.984], [2.075, 7.026, 19.854], [5.548, 8.666, 21.804], [10.475, 10.422, 23.619], [5.847, 10.269, 18.132], [8.033, 10.42, 23.569], [8.075, 8.67, 21.612], [5.55, 1.668, 21.801], [4.189, 2.962, 18.561], [2.784, 10.418, 23.566], [9.38, 10.42, 20.06], [4.142, 0.365, 16.965], [2.828, 1.673, 21.612], [6.798, 1.65, 18.141], [2.826, 8.672, 21.607], [9.813, 1.533, 18.103], [5.226, 10.417, 23.616], [5.224, 6.915, 23.619], [9.413, 3.433, 19.71], [5.714, 6.874, 17.681], [1.414, 10.423, 22.094], [2.957, 1.658, 19.535], [8.077, 5.169, 21.614], [10.475, 6.919, 23.62], [4.212, 0.129, 19.587], [8.032, 6.923, 23.57], [9.512, 6.865, 19.535], [6.667, 3.417, 22.094], [8.308, 1.648, 19.544], [1.417, 3.423, 22.096], [1.636, 10.445, 19.81], [6.846, 3.479, 19.963], [8.079, 1.672, 21.613], [4.479, 5.637, 18.582], [8.036, 3.42, 23.571], [2.84, 5.173, 19.465], [4.077, 8.666, 23.192], [9.327, 8.67, 23.197], [8.262, 5.205, 19.515], [6.663, 6.916, 22.095], [9.33, 5.169, 23.198], [2.782, 6.922, 23.562], [4.082, 1.666, 23.195], [3.696, 9.933, 14.501], [0.312, 3.377, 18.133], [6.665, 10.418, 22.094], [0.298, 8.672, 21.807], [6.458, 8.657, 14.102], [6.931, 10.264, 19.886], [2.214, 8.783, 17.553], [1.54, 5.059, 18.056], [9.33, 1.672, 23.198], [3.054, 8.845, 19.428], [0.3, 1.675, 21.808], [2.828, 5.167, 21.61], [1.412, 6.921, 22.091], [9.442, 4.984, 17.762], [6.936, 6.853, 19.903], [0.298, 5.171, 21.805], [2.404, 0.626, 13.636], [6.959, 4.953, 17.806], [6.769, 6.481, 15.827], [6.029, 1.5, 14.166], [5.404, 3.113, 16.196], [0.127, 10.491, 18.662], [9.286, 6.885, 15.841], [5.103, 6.526, 13.989], [7.263, 8.386, 17.785], [9.206, 9.537, 14.782], [6.507, 10.064, 16.205], [0.374, 7.021, 17.543], [1.921, 1.939, 17.834], [3.506, 9.195, 16.252], [0.127, 3.485, 16.089], [10.264, 8.331, 12.704], [5.655, 10.282, 14.532], [5.99, 3.353, 18.208], [4.815, 8.446, 18.643], [6.144, 4.126, 11.796]]}, "notes_on_the_results": {"known_limit": "Where our DFT code holds a lanthanide's 4f shell in the core, it uses pslibrary's PAW files with an added f projector. That projector was set by agreement with VASP, so a repeat in VASP isn't wholly independent. "}, "run_times": ["melt and quench of 2 cells with the learned potential PET-MAD, 64 runs (164 atoms): 2,640 to 5,559 s each on 4 vCPUs (AMD EPYC, Intel Xeon).", "r²SCAN relaxation in our DFT code, 128 runs (164 atoms): 117 to 1,167 s each on 16 vCPUs (AMD EPYC, Intel Xeon).", "HSE06 single point in our DFT code, 4 runs (164 atoms): 481 to 775 s each on 16 vCPUs (AMD EPYC, Intel Xeon)."]}